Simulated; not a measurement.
{"formula": "Pd7AuGe2", "space_group": "I4/mmm", "property": "Mössbauer parameters", "of": {"nucleus": "197Au"}, "method": {"name": "r²SCAN", "program": "dft", "known_error": "Those of linear gold(I) were 11 to 38% too small, and those of square-planar gold(III) up to 1.9 mm/s off, most of all where the measured one is near zero."}, "notes": ["Spin–orbit coupling is left out, which can move the gradients at and beside Au. In our tests it moved some heavy elements' by next to nothing, and Bi's in Bi₂Se₃ by over half."], "values": {"sites": {"Au": {"isomer_shift_mm_per_s": null, "quadrupole_splitting_mm_per_s": 0.19, "Vzz_1e21_V_per_m2": 1.74, "asymmetry": 0, "Vzz_axis": "along c"}}}, "structure": {"cell": {"a": 4.024, "c": 19.797}, "sites": [["Pd", "2a", 0, 0, 0], ["Pd", "4d", 0, 0.5, 0.25], ["Pd", "8g", 0, 0.5, 0.1015], ["Au", "2b", 0, 0, 0.5], ["Ge", "4e", 0, 0, 0.1732]], "relaxed_in": "r²SCAN", "starting_structure": "a calculated one from the Alexandria database"}, "ground_state": {"method": "r²SCAN", "program": "dft", "energy_above_hull_meV_per_atom": 26, "magnetic_order": "none"}, "notes_on_the_results": {"notes": ["The parameters are for atoms at rest. Velocities are for the γ ray of 77.3 keV. The splitting has the sign of eQVzz, for the ground level's tabulated quadrupole moment Q of +547 mb (Stone, IAEA, INDC(NDS)-0833, 2021).", "At Au the isomer shift comes out as +0.97 mm/s.", "At Au, a coarser mesh of k-points changes the quadrupole splitting by 0.02 mm/s.", "By Löwdin's projections in the DFT code, Au's d orbitals hold 9.72 electrons, and dxy + dx²−y² − (dxz + dyz)/2 − dz² is +0.01, with z along the axis of Vzz. These counts move charge from anions to cations, so they compare only between sites with like neighbours, and to about 0.03 electron. A positive imbalance makes Vzz more positive, but uneven p orbitals, which aren't counted, often outweigh it.", "The isomer shift is against a source in Pt, from the density at the nucleus by a straight line that is fitted to the measured shifts of 12 sites. It misses those by nearly a fifth of their range, so the shift isn't given as a value."]}, "run_times": {"this_property": ["r²SCAN single point with electric field gradients (10 atoms, 2,700 k-points): 2.4 min on 4 vCPUs (Intel Xeon).", "r²SCAN single point with electric field gradients on a coarser k-mesh as a check (10 atoms, 1,152 k-points): 86 s on 4 vCPUs (Intel Xeon).", "r²SCAN single point (10 atoms, 576 k-points): 24 s on 4 vCPUs (AMD EPYC).", "Together these used 17 vCPU-minutes."]}}